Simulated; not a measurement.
{"formula": "Cs2GeTe4", "space_group": "Pnma", "property": "band gap", "method": {"name": "HSE06, without phonons or spin–orbit coupling, but for the values that name the coupling", "program": "dft", "known_error": "In our tests on 150 semiconductors to which it gave 1 to 4 eV, HSE06 missed the measured gap by 0.3 eV on average, and was up to about 1 eV too narrow in ionic ones."}, "notes": ["HSE06's band edges were sought on its k-mesh, at points where the ground state's bands lie at or near their edges, and where its own levels pointed to a narrower gap. So a place that symmetry doesn't fix is usually taken from those bands, and is only rough.", "The change that spin–orbit coupling makes to the gap is from HSE06 made self-consistent with it.", "In our tests on 16 gaps under 4 eV, HSE06 with the coupling was 0.2 eV narrower than measured on average, and it can be 1 eV narrower in an ionic crystal.", "Coordinates of k are in the reciprocal axes of the conventional cell."], "caution": "The crystal's structure or ground state is in some doubt; see the notes after the results.", "structure": {"cell": {"a": 12.548, "b": 11.559, "c": 7.642}, "sites": [["Cs", "8d", 0.1447, 0.0573, 0.0965], ["Ge", "4c", 0.4381, 0.25, 0.9931], ["Te", "4c", 0.2891, 0.25, 0.7582], ["Te", "4c", 0.3817, 0.25, 0.3162], ["Te", "8d", 0.0696, 0.0767, 0.5861]], "relaxed_in": "r²SCAN+rVV10", "starting_structure": "a calculated one from the Materials Project"}, "values": {"band_gap_eV": 1.01, "gap_type": "indirect, but nearly direct", "valence_top_at": "Γ", "conduction_bottom_at": "near k = (0, 0, 0.13)", "least_direct_gap_eV": 1.03, "least_direct_gap_at": "Γ", "band_gap_with_spin_orbit_eV": 0.93, "least_direct_gap_with_spin_orbit_eV": 0.96}, "ground_state": {"method": "r²SCAN+rVV10", "program": "dft", "energy_above_hull_meV_per_atom": 0, "band_gap_eV": 0.66, "band_gap_with_spin_orbit_eV": 0.6, "magnetic_order": "none"}, "notes_on_the_results": {"notes": ["At their nearest, the two edges' k-points lie 0.11 Å⁻¹ apart.", "The remaining notes are on the crystal's structure and ground state.", "Learned potentials relaxed some other structures of this formula and put them higher, and DFT didn't calculate them, so one may still be lower."]}, "run_times": {"this_property": ["HSE06 single point with band energies, 2 runs (28 atoms, 4 k-points): 25 s (bands at 1 k-point) and 49 s (bands at 7 k-points) on 32 vCPUs (AMD EPYC).", "HSE06+SOC single point with band energies (28 atoms, 4 k-points, bands at 1 k-point): 2.2 min on 32 vCPUs (AMD EPYC).", "Together these used 1.8 vCPU-hours."]}}